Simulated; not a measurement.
{"material": "amorphous Zr₀.₇Zn₀.₃O₁.₇ on 4H-SiC", "family": "amorphous insulators on GaN and silicon carbide", "design": {"channel": "4H-SiC", "host": "Zr", "guest": "Zn", "share": 0.3, "nitrogen": 0}, "what": "one periodic stack of amorphous Zr₀.₇Zn₀.₃O₁.₇ and 4H-SiC(0001), with two interfaces", "formula": "Zn11Zr26C120H24O75Si120", "method": "Quenched from the melt with the learned potential PET-MAD, and partly relaxed in r²SCAN with the channel's inner planes held. The barriers use this stack's line-up, HSE06 edges for the channel, and dielectric-dependent PBE0 edges for the vibrating glass. The channel is two mirrored halves, whose backs are capped with hydrogen and face each other across a gap.", "check_against_measurements": {"summary": "Barriers for holes were compared with 18 photoemission values from three groups, mostly of simple oxides on GaN. A change of insulator within one group's values was 0.63 eV off, against 1.03 eV for predicting no change, but among the metal oxides alone it was hardly better than predicting no change. Barriers for electrons failed the same check (1.6 eV off, no better than no change), and oxynitrides, the interface's own dipole and the other properties are unchecked.", "properties": {"barrier for holes": {"bar": "missed, with an error in a change of 0.63 eV, where 0.5 was allowed and predicting no change gives 1.03", "least_change_taken_as_resolved": "0.65 eV"}}, "failed": {"barrier for electrons": "an error in a change of 1.63 eV, against a bar of 0.50 and 1.60 for predicting no change"}}, "known_limit": "Against 12 measured cases on GaN and SiC, ten of this method's conduction edges were within about 0.8 eV, as often high as low. MgO's was about 3 eV too low, and that of an oxide of Al and Ti 1.5 eV too high. So a change in the barrier for electrons between insulators was no better than predicting none.", "caveats": ["By our own rule, a cell is partly crystallised if its cations' strongest Bragg peak is over half a perfect crystal's. Glassy ones have 0.15 to 0.4 of it, and some lie between.", "The hybrid's gaps of these glasses can miss those of real films by about 2 eV either way. Silica's is 9.9 eV against a measured 8.9 (Afanas'ev and Stesmans, 2000), and MgO's barriers on GaN are 2.3 eV for holes and 0.1 for electrons, against a measured 1.2 and 2.8 (Supardan and colleagues, 2019)."], "quench_ps": 14.4, "partly_crystallised": false, "strongest_bragg_peak_of_the_cations": 0.411, "barriers_ev": {"electrons": 0.543, "holes": 1.807}, "r2scan_gap_at_one_k_point_ev": 2.596, "largest_force_left_ev_angstrom": 0.114, "structure_from_learned_potential": {"lattice_angstrom": [[9.228, 5.328, 0.0], [-9.228, 5.328, 0.0], [0.0, 0.0, 43.586]], "sites_fractional": [["Si", 0.9998, 0.5064, 0.6288], ["Si", 0.1665, 0.8381, 0.628], ["Si", 0.9965, 0.0059, 0.6308], ["Si", 0.1712, 0.3386, 0.6296], ["Si", 0.3329, 0.6711, 0.6278], ["Si", 0.3347, 0.169, 0.6282], ["Si", 0.5041, 0.5041, 0.6284], ["Si", 0.6641, 0.8339, 0.6259], ["Si", 0.4981, 0.0031, 0.6286], ["Si", 0.668, 0.3364, 0.6286], ["Si", 0.835, 0.6698, 0.6275], ["Si", 0.8314, 0.1706, 0.6296], ["C", 0.166, 0.6703, 0.6139], ["C", 0.3335, 0.0029, 0.614], ["C", 0.1666, 0.1695, 0.6155], ["C", 0.3359, 0.5043, 0.6145], ["C", 0.4984, 0.8373, 0.6135], ["C", 0.5008, 0.3357, 0.6143], ["C", 0.6684, 0.6688, 0.6133], ["C", 0.8319, 0.0043, 0.6145], ["C", 0.6656, 0.1683, 0.6145], ["C", 0.8337, 0.5027, 0.6138], ["C", 0.9999, 0.8397, 0.6147], ["C", 0.0014, 0.3372, 0.6159], ["Si", 0.1663, 0.667, 0.5708], ["Si", 0.3335, 0.0005, 0.5708], ["Si", 0.1664, 0.1669, 0.5715], ["Si", 0.3336, 0.5004, 0.5711], ["Si", 0.4994, 0.8342, 0.5705], ["Si", 0.5001, 0.3337, 0.571], ["Si", 0.6669, 0.6666, 0.5704], ["Si", 0.8335, 0.0012, 0.5711], ["Si", 0.6664, 0.1666, 0.5711], ["Si", 0.8334, 0.5003, 0.5708], ["Si", 1.0, 0.8349, 0.5712], ["Si", 0.0003, 0.334, 0.5716], ["C", 0.1667, 0.5, 0.5567], ["C", 0.3333, 0.8333, 0.5567], ["C", 0.1667, 1.0, 0.5567], ["C", 0.3333, 0.3333, 0.5567], ["C", 0.5, 0.6667, 0.5567], ["C", 0.5, 0.1667, 0.5567], ["C", 0.6667, 0.5, 0.5567], ["C", 0.8333, 0.8333, 0.5567], ["C", 0.6667, 1.0, 0.5567], ["C", 0.8333, 0.3333, 0.5567], ["C", 0.0, 0.6667, 0.5567], ["C", 0.0, 0.1667, 0.5567], ["Si", 0.1667, 0.5, 0.5132], ["Si", 0.3333, 0.8333, 0.5132], ["Si", 0.1667, 1.0, 0.5132], ["Si", 0.3333, 0.3333, 0.5132], ["Si", 0.5, 0.6667, 0.5132], ["Si", 0.5, 0.1667, 0.5132], ["Si", 0.6667, 0.5, 0.5132], ["Si", 0.8333, 0.8333, 0.5132], ["Si", 0.6667, 1.0, 0.5132], ["Si", 0.8333, 0.3333, 0.5132], ["Si", 0.0, 0.6667, 0.5132], ["Si", 0.0, 0.1667, 0.5132], ["C", 0.1667, 0.6667, 0.4987], ["C", 0.3333, 0.0, 0.4987], ["C", 0.1667, 0.1667, 0.4987], ["C", 0.3333, 0.5, 0.4987], ["C", 0.5, 0.8333, 0.4987], ["C", 0.5, 0.3333, 0.4987], ["C", 0.6667, 0.6667, 0.4987], ["C", 0.8333, 0.0, 0.4987], ["C", 0.6667, 0.1667, 0.4987], ["C", 0.8333, 0.5, 0.4987], ["C", 0.0, 0.8333, 0.4987], ["C", 0.0, 0.3333, 0.4987], ["Si", 0.1667, 0.6667, 0.4554], ["Si", 0.3333, 0.0, 0.4554], ["Si", 0.1667, 0.1667, 0.4554], ["Si", 0.3333, 0.5, 0.4554], ["Si", 0.5, 0.8333, 0.4554], ["Si", 0.5, 0.3333, 0.4554], ["Si", 0.6667, 0.6667, 0.4554], ["Si", 0.8333, 0.0, 0.4554], ["Si", 0.6667, 0.1667, 0.4554], ["Si", 0.8333, 0.5, 0.4554], ["Si", 0.0, 0.8333, 0.4554], ["Si", 0.0, 0.3333, 0.4554], ["C", 1.0, 0.5, 0.4411], ["C", 0.1667, 0.8333, 0.4411], ["C", 0.0, 0.0, 0.4411], ["C", 0.1667, 0.3333, 0.4411], ["C", 0.3333, 0.6667, 0.4411], ["C", 0.3333, 0.1667, 0.4411], ["C", 0.5, 0.5, 0.4411], ["C", 0.6667, 0.8333, 0.4411], ["C", 0.5, 1.0, 0.4411], ["C", 0.6667, 0.3333, 0.4411], ["C", 0.8333, 0.6667, 0.4411], ["C", 0.8333, 0.1667, 0.4411], ["Si", 1.0, 0.5, 0.3977], ["Si", 0.1667, 0.8333, 0.3977], ["Si", 0.0, 0.0, 0.3977], ["Si", 0.1667, 0.3333, 0.3977], ["Si", 0.3333, 0.6667, 0.3977], ["Si", 0.3333, 0.1667, 0.3977], ["Si", 0.5, 0.5, 0.3977], ["Si", 0.6667, 0.8333, 0.3977], ["Si", 0.5, 1.0, 0.3977], ["Si", 0.6667, 0.3333, 0.3977], ["Si", 0.8333, 0.6667, 0.3977], ["Si", 0.8333, 0.1667, 0.3977], ["C", 0.1667, 0.6667, 0.3832], ["C", 0.3333, 0.0, 0.3832], ["C", 0.1667, 0.1667, 0.3832], ["C", 0.3333, 0.5, 0.3832], ["C", 0.5, 0.8333, 0.3832], ["C", 0.5, 0.3333, 0.3832], ["C", 0.6667, 0.6667, 0.3832], ["C", 0.8333, 0.0, 0.3832], ["C", 0.6667, 0.1667, 0.3832], ["C", 0.8333, 0.5, 0.3832], ["C", 0.0, 0.8333, 0.3832], ["C", 0.0, 0.3333, 0.3832], ["H", 0.1667, 0.6667, 0.3587], ["H", 0.3333, 0.0, 0.3587], ["H", 0.1667, 0.1667, 0.3587], ["H", 0.3333, 0.5, 0.3587], ["H", 0.5, 0.8333, 0.3587], ["H", 0.5, 0.3333, 0.3587], ["H", 0.6667, 0.6667, 0.3587], ["H", 0.8333, 0.0, 0.3587], ["H", 0.6667, 0.1667, 0.3587], ["H", 0.8333, 0.5, 0.3587], ["H", 0.0, 0.8333, 0.3587], ["H", 0.0, 0.3333, 0.3587], ["Si", 0.0029, 0.5019, 0.0004], ["Si", 0.1663, 0.8303, 0.9994], ["Si", 0.0017, 0.0009, 0.0002], ["Si", 0.1688, 0.3328, 0.9997], ["Si", 0.3329, 0.6645, 0.9979], ["Si", 0.3352, 0.1665, 0.9992], ["Si", 0.5023, 0.4987, 0.9993], ["Si", 0.6679, 0.8326, 0.9995], ["Si", 0.5014, 0.0037, 0.9996], ["Si", 0.6704, 0.3346, 0.0017], ["Si", 0.8371, 0.667, 0.999], ["Si", 0.837, 0.1675, 0.0002], ["C", 0.1697, 0.6669, 0.0143], ["C", 0.3328, 0.9986, 0.0136], ["C", 0.1686, 0.1666, 0.0142], ["C", 0.3358, 0.5006, 0.0135], ["C", 0.4999, 0.8333, 0.0128], ["C", 0.5014, 0.3329, 0.0145], ["C", 0.6693, 0.6665, 0.0134], ["C", 0.8341, 0.9993, 0.0144], ["C", 0.6694, 0.1669, 0.0148], ["C", 0.8366, 0.5021, 0.0146], ["C", 0.0014, 0.8333, 0.0139], ["C", 0.0023, 0.3343, 0.0141], ["Si", 0.1676, 0.6669, 0.0576], ["Si", 0.333, 0.9996, 0.0574], ["Si", 0.1672, 0.1667, 0.0576], ["Si", 0.3337, 0.5003, 0.0573], ["Si", 0.4996, 0.8331, 0.0571], ["Si", 0.4998, 0.3333, 0.0577], ["Si", 0.6673, 0.6666, 0.0573], ["Si", 0.8333, 0.9997, 0.0577], ["Si", 0.6671, 0.1664, 0.058], ["Si", 0.834, 0.5008, 0.0579], ["Si", 0.0002, 0.8332, 0.0575], ["Si", 0.0004, 0.3335, 0.0576], ["C", 0.1667, 0.5, 0.0721], ["C", 0.3333, 0.8333, 0.0721], ["C", 0.1667, 1.0, 0.0721], ["C", 0.3333, 0.3333, 0.0721], ["C", 0.5, 0.6667, 0.0721], ["C", 0.5, 0.1667, 0.0721], ["C", 0.6667, 0.5, 0.0721], ["C", 0.8333, 0.8333, 0.0721], ["C", 0.6667, 1.0, 0.0721], ["C", 0.8333, 0.3333, 0.0721], ["C", 0.0, 0.6667, 0.0721], ["C", 0.0, 0.1667, 0.0721], ["Si", 0.1667, 0.5, 0.1155], ["Si", 0.3333, 0.8333, 0.1155], ["Si", 0.1667, 1.0, 0.1155], ["Si", 0.3333, 0.3333, 0.1155], ["Si", 0.5, 0.6667, 0.1155], ["Si", 0.5, 0.1667, 0.1155], ["Si", 0.6667, 0.5, 0.1155], ["Si", 0.8333, 0.8333, 0.1155], ["Si", 0.6667, 1.0, 0.1155], ["Si", 0.8333, 0.3333, 0.1155], ["Si", 0.0, 0.6667, 0.1155], ["Si", 0.0, 0.1667, 0.1155], ["C", 0.1667, 0.6667, 0.13], ["C", 0.3333, 0.0, 0.13], ["C", 0.1667, 0.1667, 0.13], ["C", 0.3333, 0.5, 0.13], ["C", 0.5, 0.8333, 0.13], ["C", 0.5, 0.3333, 0.13], ["C", 0.6667, 0.6667, 0.13], ["C", 0.8333, 0.0, 0.13], ["C", 0.6667, 0.1667, 0.13], ["C", 0.8333, 0.5, 0.13], ["C", 0.0, 0.8333, 0.13], ["C", 0.0, 0.3333, 0.13], ["Si", 0.1667, 0.6667, 0.1733], ["Si", 0.3333, 0.0, 0.1733], ["Si", 0.1667, 0.1667, 0.1733], ["Si", 0.3333, 0.5, 0.1733], ["Si", 0.5, 0.8333, 0.1733], ["Si", 0.5, 0.3333, 0.1733], ["Si", 0.6667, 0.6667, 0.1733], ["Si", 0.8333, 0.0, 0.1733], ["Si", 0.6667, 0.1667, 0.1733], ["Si", 0.8333, 0.5, 0.1733], ["Si", 0.0, 0.8333, 0.1733], ["Si", 0.0, 0.3333, 0.1733], ["C", 1.0, 0.5, 0.1876], ["C", 0.1667, 0.8333, 0.1876], ["C", 0.0, 0.0, 0.1876], ["C", 0.1667, 0.3333, 0.1876], ["C", 0.3333, 0.6667, 0.1876], ["C", 0.3333, 0.1667, 0.1876], ["C", 0.5, 0.5, 0.1876], ["C", 0.6667, 0.8333, 0.1876], ["C", 0.5, 1.0, 0.1876], ["C", 0.6667, 0.3333, 0.1876], ["C", 0.8333, 0.6667, 0.1876], ["C", 0.8333, 0.1667, 0.1876], ["Si", 1.0, 0.5, 0.2311], ["Si", 0.1667, 0.8333, 0.2311], ["Si", 0.0, 0.0, 0.2311], ["Si", 0.1667, 0.3333, 0.2311], ["Si", 0.3333, 0.6667, 0.2311], ["Si", 0.3333, 0.1667, 0.2311], ["Si", 0.5, 0.5, 0.2311], ["Si", 0.6667, 0.8333, 0.2311], ["Si", 0.5, 1.0, 0.2311], ["Si", 0.6667, 0.3333, 0.2311], ["Si", 0.8333, 0.6667, 0.2311], ["Si", 0.8333, 0.1667, 0.2311], ["C", 0.1667, 0.6667, 0.2455], ["C", 0.3333, 0.0, 0.2455], ["C", 0.1667, 0.1667, 0.2455], ["C", 0.3333, 0.5, 0.2455], ["C", 0.5, 0.8333, 0.2455], ["C", 0.5, 0.3333, 0.2455], ["C", 0.6667, 0.6667, 0.2455], ["C", 0.8333, 0.0, 0.2455], ["C", 0.6667, 0.1667, 0.2455], ["C", 0.8333, 0.5, 0.2455], ["C", 0.0, 0.8333, 0.2455], ["C", 0.0, 0.3333, 0.2455], ["H", 0.1667, 0.6667, 0.2701], ["H", 0.3333, 0.0, 0.2701], ["H", 0.1667, 0.1667, 0.2701], ["H", 0.3333, 0.5, 0.2701], ["H", 0.5, 0.8333, 0.2701], ["H", 0.5, 0.3333, 0.2701], ["H", 0.6667, 0.6667, 0.2701], ["H", 0.8333, 0.0, 0.2701], ["H", 0.6667, 0.1667, 0.2701], ["H", 0.8333, 0.5, 0.2701], ["H", 0.0, 0.8333, 0.2701], ["H", 0.0, 0.3333, 0.2701], ["O", 0.4465, 0.9824, 0.8585], ["O", 0.822, 0.7844, 0.9087], ["Zr", 0.2112, 0.1926, 0.8731], ["Zr", 0.6923, 0.7906, 0.8161], ["Zn", 0.1598, 0.5019, 0.6885], ["O", 0.9068, 0.3354, 0.7864], ["O", 0.164, 0.656, 0.7198], ["Zr", 0.5575, 0.4429, 0.8726], ["Zr", 0.0389, 0.4715, 0.7539], ["O", 0.8401, 0.2672, 0.8501], ["O", 0.8388, 0.6703, 0.6653], ["O", 0.3482, 0.1691, 0.9619], ["Zn", 0.8241, 0.6017, 0.7558], ["Zn", 0.8343, 0.4801, 0.936], ["O", 0.5653, 0.2243, 0.7223], ["Zr", 0.3068, 0.4816, 0.8127], ["O", 0.9033, 0.8726, 0.8374], ["Zr", 0.6664, 0.0012, 0.9363], ["O", 0.5933, 0.8117, 0.7741], ["Zn", 0.6613, 0.6564, 0.9362], ["O", 0.5051, 0.4989, 0.9615], ["O", 0.0264, 0.6503, 0.7731], ["O", 0.075, 0.0384, 0.9032], ["O", 0.4698, 0.6433, 0.7128], ["O", 0.2445, 0.095, 0.839], ["Zr", 0.7586, 0.3671, 0.8183], ["O", 0.3324, 0.6794, 0.6654], ["O", 0.6795, 0.9126, 0.8509], ["O", 0.8817, 0.5682, 0.8324], ["O", 0.4059, 0.924, 0.7845], ["O", 0.163, 0.3376, 0.9034], ["Zr", 0.3863, 0.0478, 0.8201], ["O", 0.6291, 0.1286, 0.8075], ["O", 0.0055, 0.5132, 0.9627], ["O", 0.8825, 0.4911, 0.7234], ["O", 0.6176, 0.1472, 0.9092], ["Zn", 0.3306, 0.4551, 0.9356], ["O", 0.544, 0.8712, 0.9018], ["O", 0.731, 0.8854, 0.7148], ["Zn", 0.8388, 0.8841, 0.7541], ["O", 0.4399, 0.4745, 0.7779], ["O", 0.2006, 0.9228, 0.724], ["O", 0.7008, 0.4177, 0.7781], ["O", 0.3435, 0.1696, 0.6661], ["O", 0.1981, 0.8263, 0.829], ["O", 0.6281, 0.5194, 0.7254], ["Zr", 0.4821, 0.7035, 0.8738], ["O", 0.1876, 0.3504, 0.6675], ["Zr", 0.5176, 0.3576, 0.7555], ["Zr", 0.1608, 0.6521, 0.9307], ["O", 0.3914, 0.1796, 0.7819], ["O", 0.6654, 0.8338, 0.9614], ["Zr", 0.0541, 0.3963, 0.8753], ["O", 0.3175, 0.6538, 0.9596], ["O", 0.3519, 0.3996, 0.8504], ["O", 0.4477, 0.9215, 0.7275], ["O", 0.1339, 0.9271, 0.7812], ["O", 0.8406, 0.1599, 0.9624], ["O", 0.0287, 0.1862, 0.8544], ["O", 0.1684, 0.3294, 0.9623], ["Zn", 0.0168, 0.1771, 0.9354], ["O", 0.8254, 0.0828, 0.9021], ["O", 0.2454, 0.5842, 0.7705], ["Zr", 0.9093, 0.0967, 0.7037], ["O", 0.6785, 0.3339, 0.6655], ["O", 0.8145, 0.742, 0.7848], ["Zr", 0.6237, 0.0146, 0.7694], ["Zr", 0.3836, 0.067, 0.7022], ["Zr", 0.7714, 0.2999, 0.7022], ["Zn", 0.2514, 0.8085, 0.8695], ["Zr", 0.9574, 0.207, 0.8134], ["O", 0.9851, 0.4893, 0.9057], ["O", 0.1522, 0.814, 0.9615], ["Zr", 0.1868, 0.1214, 0.7647], ["O", 0.1319, 0.7955, 0.9044], ["O", 0.8441, 0.669, 0.9605], ["Zn", 0.3542, 0.3483, 0.6882], ["O", 0.8266, 0.1769, 0.6677], ["O", 0.488, 0.565, 0.904], ["O", 0.6775, 0.3389, 0.9642], ["O", 0.4423, 0.684, 0.8264], ["O", 0.0098, 0.061, 0.738], ["O", 0.8165, 0.0227, 0.7913], ["O", 0.9809, 0.0207, 0.6679], ["Zr", 0.9955, 0.7707, 0.8164], ["O", 0.6678, 0.4369, 0.9097], ["O", 0.5178, 0.5074, 0.6659], ["Zr", 0.5158, 0.2339, 0.9323], ["Zr", 0.2313, 0.8083, 0.7591], ["O", 0.0105, 0.3329, 0.7168], ["Zr", 0.659, 0.079, 0.8689], ["Zr", 0.6893, 0.6793, 0.6966], ["O", 0.6468, 0.8167, 0.663], ["Zr", 0.0229, 0.7069, 0.6974], ["O", 0.7487, 0.1275, 0.7298], ["O", 0.1432, 0.2576, 0.79], ["O", 0.2604, 0.6328, 0.8861], ["Zr", 0.0105, 0.862, 0.9303], ["O", 0.1644, 0.8427, 0.6654], ["O", 0.6307, 0.6351, 0.8504], ["Zn", 0.4417, 0.6361, 0.7559], ["O", 0.4875, 0.9969, 0.6671], ["O", 0.5763, 0.3021, 0.8431], ["O", 0.0016, 0.5213, 0.6666], ["O", 0.322, 0.2335, 0.726], ["Zn", 0.8726, 0.9431, 0.8782], ["O", 0.1169, 0.4454, 0.8309], ["O", 0.8889, 0.7536, 0.7211], ["Zr", 0.5012, 0.8249, 0.6946], ["O", 0.5143, 0.0243, 0.9619], ["O", 0.3986, 0.2584, 0.898], ["O", 0.0022, 0.0021, 0.9624]]}, "structure_after_r2scan": {"lattice_angstrom": [[9.228, 5.328, 0.0], [-9.228, 5.328, 0.0], [0.0, 0.0, 43.586]], "sites_fractional": [["Si", 0.9971, 0.5021, 0.6284], ["Si", 0.1648, 0.8346, 0.6287], ["Si", 0.9943, 0.0017, 0.6309], ["Si", 0.1689, 0.3349, 0.6297], ["Si", 0.3304, 0.6669, 0.6278], ["Si", 0.3324, 0.1649, 0.6282], ["Si", 0.501, 0.4993, 0.6282], ["Si", 0.6619, 0.8293, 0.6264], ["Si", 0.4963, 0.9987, 0.6289], ["Si", 0.6652, 0.3322, 0.6285], ["Si", 0.832, 0.6654, 0.6272], ["Si", 0.8283, 0.1654, 0.6296], ["C", 0.1641, 0.6674, 0.614], ["C", 0.3315, 0.999, 0.6143], ["C", 0.1645, 0.166, 0.6155], ["C", 0.3336, 0.5008, 0.6144], ["C", 0.4969, 0.8336, 0.6137], ["C", 0.4984, 0.3319, 0.6142], ["C", 0.666, 0.665, 0.6133], ["C", 0.8296, 0.9999, 0.6147], ["C", 0.6636, 0.1648, 0.6146], ["C", 0.8312, 0.499, 0.6137], ["C", 0.9983, 0.8359, 0.6152], ["C", 0.9989, 0.3332, 0.6161], ["Si", 0.1661, 0.6668, 0.5709], ["Si", 0.3331, 0.9997, 0.5709], ["Si", 0.166, 0.1663, 0.5716], ["Si", 0.3333, 0.4999, 0.5711], ["Si", 0.4992, 0.8337, 0.5707], ["Si", 0.4998, 0.333, 0.571], ["Si", 0.6665, 0.6659, 0.5704], ["Si", 0.833, 0.0003, 0.5712], ["Si", 0.666, 0.1659, 0.5712], ["Si", 0.8329, 0.4996, 0.5707], ["Si", 0.9998, 0.8343, 0.5714], ["Si", 0.9998, 0.3332, 0.5717], ["C", 0.1667, 0.5, 0.5567], ["C", 0.3333, 0.8333, 0.5567], ["C", 0.1667, 1.0, 0.5567], ["C", 0.3333, 0.3333, 0.5567], ["C", 0.5, 0.6667, 0.5567], ["C", 0.5, 0.1667, 0.5567], ["C", 0.6667, 0.5, 0.5567], ["C", 0.8333, 0.8333, 0.5567], ["C", 0.6667, 1.0, 0.5567], ["C", 0.8333, 0.3333, 0.5567], ["C", 0.0, 0.6667, 0.5567], ["C", 0.0, 0.1667, 0.5567], ["Si", 0.1667, 0.5, 0.5132], ["Si", 0.3333, 0.8333, 0.5132], ["Si", 0.1667, 1.0, 0.5132], ["Si", 0.3333, 0.3333, 0.5132], ["Si", 0.5, 0.6667, 0.5132], ["Si", 0.5, 0.1667, 0.5132], ["Si", 0.6667, 0.5, 0.5132], ["Si", 0.8333, 0.8333, 0.5132], ["Si", 0.6667, 1.0, 0.5132], ["Si", 0.8333, 0.3333, 0.5132], ["Si", 0.0, 0.6667, 0.5132], ["Si", 0.0, 0.1667, 0.5132], ["C", 0.1667, 0.6667, 0.4987], ["C", 0.3333, 0.0, 0.4987], ["C", 0.1667, 0.1667, 0.4987], ["C", 0.3333, 0.5, 0.4987], ["C", 0.5, 0.8333, 0.4987], ["C", 0.5, 0.3333, 0.4987], ["C", 0.6667, 0.6667, 0.4987], ["C", 0.8333, 0.0, 0.4987], ["C", 0.6667, 0.1667, 0.4987], ["C", 0.8333, 0.5, 0.4987], ["C", 0.0, 0.8333, 0.4987], ["C", 0.0, 0.3333, 0.4987], ["Si", 0.1667, 0.6667, 0.4554], ["Si", 0.3333, 0.0, 0.4554], ["Si", 0.1667, 0.1667, 0.4554], ["Si", 0.3333, 0.5, 0.4554], ["Si", 0.5, 0.8333, 0.4554], ["Si", 0.5, 0.3333, 0.4554], ["Si", 0.6667, 0.6667, 0.4554], ["Si", 0.8333, 0.0, 0.4554], ["Si", 0.6667, 0.1667, 0.4554], ["Si", 0.8333, 0.5, 0.4554], ["Si", 0.0, 0.8333, 0.4554], ["Si", 0.0, 0.3333, 0.4554], ["C", 1.0, 0.5, 0.4411], ["C", 0.1667, 0.8333, 0.4411], ["C", 0.0, 0.0, 0.4411], ["C", 0.1667, 0.3333, 0.4411], ["C", 0.3333, 0.6667, 0.4411], ["C", 0.3333, 0.1667, 0.4411], ["C", 0.5, 0.5, 0.4411], ["C", 0.6667, 0.8333, 0.4411], ["C", 0.5, 1.0, 0.4411], ["C", 0.6667, 0.3333, 0.4411], ["C", 0.8333, 0.6667, 0.4411], ["C", 0.8333, 0.1667, 0.4411], ["Si", 1.0, 0.5, 0.3977], ["Si", 0.1667, 0.8333, 0.3977], ["Si", 0.0, 0.0, 0.3977], ["Si", 0.1667, 0.3333, 0.3977], ["Si", 0.3333, 0.6667, 0.3977], ["Si", 0.3333, 0.1667, 0.3977], ["Si", 0.5, 0.5, 0.3977], ["Si", 0.6667, 0.8333, 0.3977], ["Si", 0.5, 1.0, 0.3977], ["Si", 0.6667, 0.3333, 0.3977], ["Si", 0.8333, 0.6667, 0.3977], ["Si", 0.8333, 0.1667, 0.3977], ["C", 0.1667, 0.6667, 0.3832], ["C", 0.3333, 0.0, 0.3832], ["C", 0.1667, 0.1667, 0.3832], ["C", 0.3333, 0.5, 0.3832], ["C", 0.5, 0.8333, 0.3832], ["C", 0.5, 0.3333, 0.3832], ["C", 0.6667, 0.6667, 0.3832], ["C", 0.8333, 0.0, 0.3832], ["C", 0.6667, 0.1667, 0.3832], ["C", 0.8333, 0.5, 0.3832], ["C", 0.0, 0.8333, 0.3832], ["C", 0.0, 0.3333, 0.3832], ["H", 0.1667, 0.6667, 0.3587], ["H", 0.3333, 0.0, 0.3587], ["H", 0.1667, 0.1667, 0.3587], ["H", 0.3333, 0.5, 0.3587], ["H", 0.5, 0.8333, 0.3587], ["H", 0.5, 0.3333, 0.3587], ["H", 0.6667, 0.6667, 0.3587], ["H", 0.8333, 0.0, 0.3587], ["H", 0.6667, 0.1667, 0.3587], ["H", 0.8333, 0.5, 0.3587], ["H", 0.0, 0.8333, 0.3587], ["H", 0.0, 0.3333, 0.3587], ["Si", 0.0016, 0.5009, 0.001], ["Si", 0.1663, 0.8296, 0.9996], ["Si", 0.0013, 0.9993, 0.001], ["Si", 0.169, 0.3332, 0.9997], ["Si", 0.3325, 0.665, 0.9989], ["Si", 0.3356, 0.1665, 0.9998], ["Si", 0.5017, 0.4991, 0.9996], ["Si", 0.6676, 0.8335, 0.9997], ["Si", 0.5028, 0.0035, 0.9997], ["Si", 0.67, 0.3339, 0.0021], ["Si", 0.8356, 0.6668, 0.9993], ["Si", 0.8371, 0.1672, 0.0013], ["C", 0.1686, 0.6662, 0.0147], ["C", 0.3335, 0.9983, 0.0136], ["C", 0.1687, 0.1668, 0.0142], ["C", 0.3353, 0.5003, 0.0138], ["C", 0.5, 0.8336, 0.0131], ["C", 0.5015, 0.3332, 0.0147], ["C", 0.6685, 0.6669, 0.0135], ["C", 0.8342, 0.9988, 0.0149], ["C", 0.6693, 0.1668, 0.0152], ["C", 0.8355, 0.5017, 0.0148], ["C", 0.0014, 0.8323, 0.0143], ["C", 0.0029, 0.3345, 0.0144], ["Si", 0.1672, 0.6667, 0.0577], ["Si", 0.3331, 0.9993, 0.0573], ["Si", 0.1672, 0.1668, 0.0576], ["Si", 0.3335, 0.5001, 0.0573], ["Si", 0.4996, 0.8332, 0.0571], ["Si", 0.4999, 0.3333, 0.0578], ["Si", 0.6671, 0.6668, 0.0573], ["Si", 0.8332, 0.9994, 0.0579], ["Si", 0.6669, 0.1663, 0.0581], ["Si", 0.8338, 0.5007, 0.0579], ["Si", 0.0001, 0.8329, 0.0576], ["Si", 0.0007, 0.3336, 0.0577], ["C", 0.1667, 0.5, 0.0721], ["C", 0.3333, 0.8333, 0.0721], ["C", 0.1667, 1.0, 0.0721], ["C", 0.3333, 0.3333, 0.0721], ["C", 0.5, 0.6667, 0.0721], ["C", 0.5, 0.1667, 0.0721], ["C", 0.6667, 0.5, 0.0721], ["C", 0.8333, 0.8333, 0.0721], ["C", 0.6667, 1.0, 0.0721], ["C", 0.8333, 0.3333, 0.0721], ["C", 0.0, 0.6667, 0.0721], ["C", 0.0, 0.1667, 0.0721], ["Si", 0.1667, 0.5, 0.1155], ["Si", 0.3333, 0.8333, 0.1155], ["Si", 0.1667, 1.0, 0.1155], ["Si", 0.3333, 0.3333, 0.1155], ["Si", 0.5, 0.6667, 0.1155], ["Si", 0.5, 0.1667, 0.1155], ["Si", 0.6667, 0.5, 0.1155], ["Si", 0.8333, 0.8333, 0.1155], ["Si", 0.6667, 1.0, 0.1155], ["Si", 0.8333, 0.3333, 0.1155], ["Si", 0.0, 0.6667, 0.1155], ["Si", 0.0, 0.1667, 0.1155], ["C", 0.1667, 0.6667, 0.13], ["C", 0.3333, 0.0, 0.13], ["C", 0.1667, 0.1667, 0.13], ["C", 0.3333, 0.5, 0.13], ["C", 0.5, 0.8333, 0.13], ["C", 0.5, 0.3333, 0.13], ["C", 0.6667, 0.6667, 0.13], ["C", 0.8333, 0.0, 0.13], ["C", 0.6667, 0.1667, 0.13], ["C", 0.8333, 0.5, 0.13], ["C", 0.0, 0.8333, 0.13], ["C", 0.0, 0.3333, 0.13], ["Si", 0.1667, 0.6667, 0.1733], ["Si", 0.3333, 0.0, 0.1733], ["Si", 0.1667, 0.1667, 0.1733], ["Si", 0.3333, 0.5, 0.1733], ["Si", 0.5, 0.8333, 0.1733], ["Si", 0.5, 0.3333, 0.1733], ["Si", 0.6667, 0.6667, 0.1733], ["Si", 0.8333, 0.0, 0.1733], ["Si", 0.6667, 0.1667, 0.1733], ["Si", 0.8333, 0.5, 0.1733], ["Si", 0.0, 0.8333, 0.1733], ["Si", 0.0, 0.3333, 0.1733], ["C", 1.0, 0.5, 0.1876], ["C", 0.1667, 0.8333, 0.1876], ["C", 0.0, 0.0, 0.1876], ["C", 0.1667, 0.3333, 0.1876], ["C", 0.3333, 0.6667, 0.1876], ["C", 0.3333, 0.1667, 0.1876], ["C", 0.5, 0.5, 0.1876], ["C", 0.6667, 0.8333, 0.1876], ["C", 0.5, 1.0, 0.1876], ["C", 0.6667, 0.3333, 0.1876], ["C", 0.8333, 0.6667, 0.1876], ["C", 0.8333, 0.1667, 0.1876], ["Si", 1.0, 0.5, 0.2311], ["Si", 0.1667, 0.8333, 0.2311], ["Si", 0.0, 0.0, 0.2311], ["Si", 0.1667, 0.3333, 0.2311], ["Si", 0.3333, 0.6667, 0.2311], ["Si", 0.3333, 0.1667, 0.2311], ["Si", 0.5, 0.5, 0.2311], ["Si", 0.6667, 0.8333, 0.2311], ["Si", 0.5, 1.0, 0.2311], ["Si", 0.6667, 0.3333, 0.2311], ["Si", 0.8333, 0.6667, 0.2311], ["Si", 0.8333, 0.1667, 0.2311], ["C", 0.1667, 0.6667, 0.2455], ["C", 0.3333, 0.0, 0.2455], ["C", 0.1667, 0.1667, 0.2455], ["C", 0.3333, 0.5, 0.2455], ["C", 0.5, 0.8333, 0.2455], ["C", 0.5, 0.3333, 0.2455], ["C", 0.6667, 0.6667, 0.2455], ["C", 0.8333, 0.0, 0.2455], ["C", 0.6667, 0.1667, 0.2455], ["C", 0.8333, 0.5, 0.2455], ["C", 0.0, 0.8333, 0.2455], ["C", 0.0, 0.3333, 0.2455], ["H", 0.1667, 0.6667, 0.2701], ["H", 0.3333, 0.0, 0.2701], ["H", 0.1667, 0.1667, 0.2701], ["H", 0.3333, 0.5, 0.2701], ["H", 0.5, 0.8333, 0.2701], ["H", 0.5, 0.3333, 0.2701], ["H", 0.6667, 0.6667, 0.2701], ["H", 0.8333, 0.0, 0.2701], ["H", 0.6667, 0.1667, 0.2701], ["H", 0.8333, 0.5, 0.2701], ["H", 0.0, 0.8333, 0.2701], ["H", 0.0, 0.3333, 0.2701], ["O", 0.4187, 0.9433, 0.8567], ["O", 0.8178, 0.7917, 0.9087], ["Zr", 0.2126, 0.1717, 0.8735], ["Zr", 0.6762, 0.7627, 0.8161], ["Zn", 0.15, 0.4881, 0.6884], ["O", 0.8999, 0.3047, 0.7876], ["O", 0.1456, 0.6313, 0.7195], ["Zr", 0.5611, 0.4251, 0.8723], ["Zr", 0.0185, 0.4393, 0.7539], ["O", 0.8191, 0.2195, 0.8471], ["O", 0.8326, 0.6616, 0.6652], ["O", 0.3498, 0.1706, 0.9624], ["Zn", 0.8046, 0.5708, 0.7547], ["Zn", 0.8355, 0.4606, 0.9349], ["O", 0.5448, 0.1987, 0.7211], ["Zr", 0.2914, 0.4493, 0.8147], ["O", 0.8881, 0.8398, 0.8352], ["Zr", 0.6798, 0.0113, 0.936], ["O", 0.5749, 0.7789, 0.774], ["Zn", 0.6602, 0.655, 0.9364], ["O", 0.5045, 0.4996, 0.962], ["O", 0.008, 0.62, 0.7729], ["O", 0.0907, 0.0323, 0.9067], ["O", 0.4541, 0.6251, 0.7127], ["O", 0.2327, 0.0564, 0.8415], ["Zr", 0.745, 0.3309, 0.8172], ["O", 0.327, 0.6719, 0.6655], ["O", 0.6721, 0.8958, 0.8495], ["O", 0.8563, 0.5308, 0.8328], ["O", 0.384, 0.8714, 0.7842], ["O", 0.1681, 0.3211, 0.9012], ["Zr", 0.349, 0.9973, 0.8172], ["O", 0.5964, 0.094, 0.8059], ["O", 0.0015, 0.5097, 0.9633], ["O", 0.8641, 0.4617, 0.7234], ["O", 0.6145, 0.1376, 0.9078], ["Zn", 0.3332, 0.4327, 0.9339], ["O", 0.5704, 0.8786, 0.9006], ["O", 0.717, 0.8598, 0.7156], ["Zn", 0.8148, 0.8578, 0.755], ["O", 0.4247, 0.4473, 0.7788], ["O", 0.1846, 0.91, 0.726], ["O", 0.6832, 0.385, 0.7777], ["O", 0.3377, 0.1614, 0.666], ["O", 0.17, 0.7779, 0.8293], ["O", 0.6096, 0.4975, 0.7259], ["Zr", 0.4823, 0.695, 0.8753], ["O", 0.1844, 0.3447, 0.6676], ["Zr", 0.4992, 0.3309, 0.7558], ["Zr", 0.1613, 0.6413, 0.9315], ["O", 0.3756, 0.149, 0.7812], ["O", 0.6662, 0.8388, 0.9616], ["Zr", 0.0001, 0.3168, 0.8803], ["O", 0.3164, 0.6569, 0.9611], ["O", 0.356, 0.3657, 0.8482], ["O", 0.4249, 0.897, 0.7267], ["O", 0.1358, 0.9009, 0.7838], ["O", 0.8414, 0.1607, 0.9638], ["O", 0.0064, 0.124, 0.8552], ["O", 0.1694, 0.3302, 0.962], ["Zn", 0.0272, 0.1641, 0.9371], ["O", 0.8565, 0.1174, 0.9043], ["O", 0.2222, 0.5449, 0.7707], ["Zr", 0.8959, 0.0761, 0.7038], ["O", 0.6727, 0.3281, 0.6656], ["O", 0.7976, 0.7115, 0.7838], ["Zr", 0.6027, 0.9819, 0.7691], ["Zr", 0.3634, 0.0431, 0.7008], ["Zr", 0.7495, 0.2733, 0.7018], ["Zn", 0.2223, 0.7711, 0.8699], ["Zr", 0.9495, 0.1681, 0.8142], ["O", 0.9867, 0.4625, 0.9063], ["O", 0.153, 0.8121, 0.9617], ["Zr", 0.171, 0.0842, 0.7622], ["O", 0.1069, 0.7668, 0.9049], ["O", 0.8402, 0.6698, 0.9611], ["Zn", 0.3466, 0.3355, 0.6882], ["O", 0.8171, 0.1626, 0.6678], ["O", 0.4893, 0.5525, 0.9038], ["O", 0.6768, 0.335, 0.9645], ["O", 0.4253, 0.6513, 0.8287], ["O", 0.9879, 0.0328, 0.7388], ["O", 0.7949, 0.9942, 0.7904], ["O", 0.9785, 0.0122, 0.6683], ["Zr", 0.9722, 0.7296, 0.8154], ["O", 0.6694, 0.4287, 0.9106], ["O", 0.512, 0.4975, 0.6658], ["Zr", 0.5154, 0.223, 0.9333], ["Zr", 0.2134, 0.7774, 0.7578], ["O", 0.9949, 0.3056, 0.7168], ["Zr", 0.6248, 0.0532, 0.8667], ["Zr", 0.6765, 0.6583, 0.6966], ["O", 0.6437, 0.8083, 0.6635], ["Zr", 0.0094, 0.6882, 0.696], ["O", 0.7274, 0.0984, 0.729], ["O", 0.132, 0.2154, 0.7907], ["O", 0.2838, 0.6499, 0.892], ["Zr", 0.0049, 0.8499, 0.9312], ["O", 0.1632, 0.8386, 0.6667], ["O", 0.6253, 0.6154, 0.8506], ["Zn", 0.42, 0.6031, 0.7558], ["O", 0.4843, 0.9882, 0.6674], ["O", 0.5854, 0.2717, 0.8482], ["O", 0.9979, 0.5151, 0.6663], ["O", 0.3064, 0.2133, 0.7258], ["Zn", 0.8687, 0.9282, 0.8749], ["O", 0.1004, 0.3863, 0.8364], ["O", 0.8759, 0.727, 0.721], ["Zr", 0.4936, 0.8102, 0.6945], ["O", 0.52, 0.0254, 0.9618], ["O", 0.4001, 0.2479, 0.899], ["O", 0.0014, 0.9962, 0.9635]]}, "definitions": "The barrier for holes is the channel's valence edge less the insulator's, and that for electrons is the insulator's conduction edge less the channel's. By our own rule, the glass's valence edge passes over one filled level for every 20 anions, which in oxides usually puts it 0.2 to 0.7 eV under the highest, and with nitrogen can put it further. Its conduction edge passes over up to as many empty levels that are spread over fewer than ten atoms.", "run_times": ["r²SCAN and HSE06 on the channel's crystal (8 atoms): 8 s on 16 vCPUs (Intel Xeon).", "melt, quench and vibrations of the glass with PET-MAD, 6 runs (108 atoms): 2,171 to 2,923 s each on 4 vCPUs (AMD EPYC).", "r²SCAN relaxation of the glass in the DFT code, 6 runs (108 atoms): 255 to 839 s each on 16 vCPUs (Intel Xeon).", "levels of the glass in the DFT code, once with HSE06 and twice with dielectric-dependent PBE0, 6 runs (108 atoms): 360 to 700 s each on 16 vCPUs (Intel Xeon).", "melt and quench of the insulator on the channel with PET-MAD, 10 runs (280 atoms): 532 to 2,054 s each on 16 vCPUs (AMD EPYC, Intel Xeon).", "r²SCAN relaxation of the stack in the DFT code, 10 runs (376 atoms): 250 to 514 s each on 16 vCPUs (Intel Xeon)."]}